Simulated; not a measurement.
{"formula": "CuScHfSe4", "space_group": "Imma", "property": "point defect", "of": {"defect": "F on Se's site", "site": ["Se", "8i", 0.2443, 0.25, 0.0062]}, "method": {"name": "r²SCAN supercell at one k-point, searched from several starting structures in PBEsol, corrected for its size, and set against HSE06's band edges", "program": "VASP 6.6.1, with our DFT code for the band edges and the permittivity, and pydefect 0.10.1 for the correction", "known_error": "Twenty donors' levels were 0.15 eV from measured ones on average, but the seven deeper than 0.1 eV were 0.4 off and the worst 1.4; formation energies were 0.5 eV off for Schottky and Frenkel pairs, nearly all in halides, and a like calculation of neutral oxygen vacancies was 0.8 eV off; those tests had no host whose gap r²SCAN closes."}, "notes": ["F₂ is taken as no richer than at 1000 K and 1 bar, and all else is at 0 K.", "The values leave out spin–orbit coupling.", "The remaining notes are on the crystal's structure and ground state.", "r²SCAN puts Cu's and Ag's filled d levels too high, so such a compound's gap is typically 0.6 to 1.1 eV too narrow, and can close."], "caution": "Some of these results are doubtful; see the notes after them.", "values": {"host_band_gap_eV": 0.59, "stable_charges": [1, 0], "further_charges_may_be_stable": true, "transition_levels": [{"charges": "+1/0", "above_valence_band_eV": 0.58, "below_conduction_band_eV": 0.01, "kind": "shallow donor"}], "formation_energy_with_fermi_level_at_valence_band_top_eV": {"+1": 0.81, "0": 1.39}, "formation_energy_with_fermi_level_in_mid_gap_eV": 1.1, "growth_for_these_energies": {"favours_the_defect": "most", "chemical_potentials_from_elements_at_0_K_eV": {"F": -4.35, "Se": -0.62}, "in_equilibrium_with": ["elemental Cu", "solid HfSe₂ from the Materials Project", "solid ScF₃ from the Materials Project", "solid Sc₂Se₃ from the Materials Project"]}}, "structure": {"cell": {"a": 7.692, "b": 7.707, "c": 10.906}, "sites": [["Cu", "4e", 0, 0.25, 0.6198], ["Sc", "4a", 0, 0, 0], ["Hf", "4c", 0.25, 0.25, 0.25], ["Se", "8h", 0, 0.0066, 0.2494], ["Se", "8i", 0.2443, 0.25, 0.0062]], "relaxed_in": "r²SCAN", "starting_structure": "a calculated one from the Alexandria database"}, "ground_state": {"method": "r²SCAN", "program": "our DFT code", "energy_above_hull_meV_per_atom": 0, "magnetic_order": "none"}, "notes_on_the_results": {"notes": ["Charges from +1 to −1 were calculated, in a supercell of 56 atoms whose images lie 10.9 Å apart. There, at one mean-value k-point, away from Γ, VASP relaxed twelve defect structures with PBEsol, and then, with r²SCAN, the best at each charge that the defect held. A relaxation stops, often at its first step in the second functional, once it is predicted to gain under 4 meV more in the first or 8 meV in the second, and that gain is counted. One that runs out of steps may have up to 50 meV left. The size correction (after Kumagai and Oba) uses a static permittivity of 19 to 32 by axis, from our DFT code's perturbation theory with r²SCAN. That functional gives this crystal next to no gap, so the permittivity is a rough one, from a coarse k-mesh that avoids the points of high symmetry. Of two sites it is on the one that is lowest at a charge of +1, by 0.18 eV in PBEsol. Its other charges were started only there, and on another site its levels may differ.", "Aligned by the mean electrostatic potential, HSE06's valence-band top lies 0.38 eV below r²SCAN's, and its conduction-band bottom 0.18 eV above r²SCAN's, whose gap is 0.02 eV with the supercell's settings. Since its bands meet or nearly do, r²SCAN's edges needn't be the same states as HSE06's, so whatever rests on them is rough. Unless it is said below, a deep level stays put while those edges move, so its depth changes by that edge's shift.", "The level (+1/0) is shallow: no deeper state of its electron was found by a search that began in PBEsol, and a hydrogen-like model with a calculated band mass of 0.2 free-electron masses binds it by under 0.01 eV.", "At a charge of +1, it has 1 Hf at 2.22 Å and 2 Sc at 2.30 to 2.40 Å, where Se had 1 Cu at 2.40 Å, 1 Hf at 2.66 Å and 2 Sc at 2.69 Å (of which 1 Cu is now 3.86 Å away), and lies 0.8 Å off the site.", "At a charge of −1 the extra electrons spread widely from each of the search's usual starting structures that settled in PBEsol, whose conduction band lies too low. So four distorted starting structures were relaxed again at a k-point where that band lies 0.58 eV higher. None gave a settled structure with those electrons localised in the gap. A DX centre isn't ruled out.", "With so narrow a gap in r²SCAN the bands are far from parabolic, so the band mass is rough, and so is a shallow level's depth. Only the nearest neighbours are listed, so longer bonds may be left out."]}, "run_times": {"this_property": ["Our DFT code, r²SCAN single point (14 atoms, 3×3×3 k-mesh): 18 s on 4 vCPUs (Intel Xeon).", "Our DFT code, HSE06 single point, 2 runs (14 atoms, 48 k-points): 1.9 to 3.6 min each on 16 vCPUs (Intel Xeon).", "Our DFT code, HSE06 single point with band energies (14 atoms, 48 k-points, bands at 4 k-points): 4.6 min on 16 vCPUs (Intel Xeon).", "Our DFT code, r²SCAN single point with band energies (14 atoms, 4×4×4 k-mesh, bands at 4 k-points): 27 s on 4 vCPUs (Intel Xeon).", "Our DFT code, r²SCAN DFPT permittivity and Born charges with their ground state (14 atoms, 3×3×3 k-mesh): 7.3 min on 16 vCPUs (Intel Xeon).", "Our DFT code, r²SCAN DFPT Γ-point phonons with their ground state (14 atoms, 3×3×3 k-mesh): 34 min on 16 vCPUs (Intel Xeon).", "pydefect, finite-size charge corrections, 10 runs: 1 to 2 s each on 4 vCPUs (AMD EPYC), summing to 15 s.", "Its runs, timed or not, include those on the perfect crystal, and any on an element, but not those behind its hull of competing phases."]}}